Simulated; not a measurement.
{"material": "amorphous SiO₂/largely crystalline HfO₂ with an oxide layer of 50% B and 50% Ba, at 10.9×10¹⁴ cations/cm²", "family": "thinner and thicker dipole layers between amorphous silica and largely crystalline hafnia", "design": {"dopant": "B", "codopant": "Ba", "share": 50, "cations": 12}, "added_cations_1e14_per_cm2": {"B": 5.44, "Ba": 5.44}, "method": "Learned potentials made this structure. NEP89 quenched the two films, and PET-MAD relaxed them, and then, with every mass set to 25 u, melted the middle of the stack at 5000 K, held it at 3200 K for 4.5 ps, cooled it to 1400 K in 9 ps and then to 100 K, and relaxed it. r²SCAN at 500 eV (PAW, Γ point, dipole correction) then relaxed it for up to 12 steps, towards 0.12 eV/Å. Atoms tagged 0 stayed where the potentials put them, and those tagged 2 moved as one body. The undoped stacks' and crystalline oxides' values were calculated beforehand in the DFT code, with the same PAW files. A threshold shift is the vacuum step of a blank, which is the same stack with a layer of HfO₂, less this stack's. The blank's layer has as many cations as this one. What HSE06 adds to the blank is taken from a blank with eight. No cell was tested for whether bonds still join the silica to the hafnia.", "check_against_measurements": "At this dose the method failed its check. With La, Al and Y, mean shifts from the blank were 0.37 V off, where predicting no shift gives 0.29, though the three came out in the measured order. From the stack with no layer, which wasn't the check's zero, they were 0.20 V off. The measured values were interpolated or scaled from other doses, and the other elements and quantities are unchecked at this one. No measured shift was compared for B. No measured shift was compared for Ba.", "limits": "There is no silicon channel, gate metal or fixed charge, and the layer was put at the interface by hand. The potentials have no explicit long-range electrostatics. PET-MAD's energies favour large dipoles more than r²SCAN's do, so it probably exaggerates differences between layers. The slab's free faces can set its gap. The melt's height is fixed by an assumed volume for each oxide, which the added thickness mostly repeats.", "note": "This is one small glass. Its step scatters from glass to glass by 0.6 to 1.2 V, depending on the layer, so only the mean of many is a prediction. A state's shares are as the DFT code divides it among the atoms, and another division would give other shares.", "zero_of_the_shifts": "The blank only adds HfO₂ to HfO₂, which should shift nothing, yet its vacuum step lies 0.41 ± 0.05 V from that of the stack with no layer, for an unknown cause. So the zero of these shifts is unsure by about that much, and those from the blank were mostly more negative than the measured ones.", "threshold_shift_of_all_cells_V": {"mean": -1.171, "standard_error": 0.091, "cells": 126, "mean_from_the_stack_with_no_layer": -0.758}, "r2SCAN": {"vacuum_step_hafnia_less_silica_eV": 1.254, "slab_gap_eV": 3.038, "highest_filled_state_shares": {"Si": 0.0, "O": 0.95, "Hf": 0.05, "Ba": 0.0, "B": 0.0}, "lowest_empty_state_shares": {"Si": 0.3, "O": 0.68, "Hf": 0.0, "Ba": 0.02, "B": 0.0}, "threshold_shift_V": -2.979, "largest_force_left_eV_per_angstrom": 0.106, "dopants": {"B": {"effective_coordination_number": 2.73, "oxygen_bond_angstrom": 1.353, "share_of_its_oxygens_on_Si": 0.31, "share_of_its_oxygens_on_Hf": 0.31}, "Ba": {"effective_coordination_number": 5.41, "oxygen_bond_angstrom": 2.676, "share_of_its_oxygens_on_Si": 0.36, "share_of_its_oxygens_on_Hf": 0.54}}, "Si_O_Si_bridges": 42, "oxygens_on_one_Si": 12, "O_O_bonds": 0}, "structure_from_the_learned_potentials": {"cell_angstrom": [10.5, 10.5, 31.0], "elements": "Si Si O O O O Si Si O Si Si Si O O Si O O O O O Si Si Si O Si Si O O Si Si O Si O O O O O Si Si O O O O O O O O O O O Si O Si O O O Si O O O Si O O O O O O O O Si Si O O O O O O O O Hf Hf O Hf Hf O O Hf O O Hf Hf O O O Hf O O O O O O O Hf O O Hf Hf Hf Hf O O Hf Hf O O O Hf Hf O O O O O O Hf O O Hf Hf O O O O Hf O O Hf O O O Hf O Hf O Ba B Ba O O Ba O B O Ba B O O B O O O Ba B O B O Ba O O O O", "tags": "010100010111011111010101011000001110111100011011101101011010000110011010122222112222222112211212121211111112222112212221112122121212211111221111111111111111111111111111111", "positions_angstrom": [[0.085, 1.847, 6.57], [1.414, 8.62, 9.64], [5.733, 1.923, 9.233], [1.584, 3.917, 10.898], [9.48, 2.924, 5.939], [9.494, 8.159, 6.51], [8.336, 3.964, 6.566], [2.645, 9.726, 11.772], [6.788, 7.422, 6.28], [3.084, 4.049, 11.471], [0.321, 5.854, 13.574], [5.328, 0.25, 12.586], [6.843, 3.628, 5.991], [4.62, 6.86, 13.456], [6.845, 0.815, 9.811], [3.602, 5.649, 11.383], [9.455, 3.887, 16.058], [3.219, 8.227, 11.893], [8.656, 5.58, 6.461], [7.274, 7.566, 13.517], [0.212, 9.227, 6.861], [0.229, 3.373, 11.634], [4.4, 2.756, 8.838], [0.073, 4.379, 12.963], [8.275, 7.118, 6.942], [6.998, 8.225, 9.539], [2.359, 9.835, 10.172], [4.267, 8.167, 5.499], [3.259, 9.254, 6.249], [3.869, 7.798, 8.617], [1.657, 8.867, 6.138], [5.261, 3.991, 6.252], [10.026, 5.967, 17.783], [5.499, 9.409, 13.497], [9.377, 9.158, 12.473], [4.216, 2.88, 5.627], [6.308, 0.329, 11.282], [10.479, 4.959, 16.574], [2.666, 4.272, 18.093], [3.985, 3.428, 10.22], [1.594, 2.156, 6.021], [10.28, 0.24, 6.374], [2.362, 7.375, 9.045], [5.346, 7.88, 9.572], [3.74, 0.305, 12.204], [8.092, 7.309, 8.562], [8.28, 1.552, 9.61], [6.202, 1.555, 16.33], [9.586, 6.681, 12.851], [3.715, 9.208, 7.819], [8.465, 7.791, 12.452], [7.084, 9.806, 9.133], [5.203, 6.975, 6.178], [0.337, 5.943, 15.214], [8.313, 3.641, 8.146], [7.498, 2.436, 14.506], [5.758, 7.886, 14.028], [0.012, 2.103, 8.172], [7.638, 7.716, 10.992], [4.516, 6.73, 7.618], [3.172, 1.799, 6.298], [5.078, 5.465, 5.552], [3.427, 1.845, 7.909], [0.407, 8.269, 10.872], [9.673, 3.649, 10.337], [3.462, 0.288, 5.742], [4.916, 3.97, 7.864], [5.646, 1.568, 13.432], [0.11, 1.919, 12.185], [9.313, 2.744, 9.04], [3.279, 6.751, 12.538], [0.502, 9.185, 8.48], [8.047, 0.302, 15.42], [4.309, 4.336, 23.688], [1.833, 2.581, 25.446], [4.642, 6.086, 25.5], [9.892, 2.578, 25.501], [1.833, 6.083, 25.447], [2.882, 0.852, 19.892], [9.485, 6.1, 20.032], [3.199, 9.583, 23.973], [7.082, 9.584, 25.445], [5.787, 7.832, 25.075], [0.535, 4.328, 25.076], [4.309, 0.834, 23.689], [1.782, 7.833, 23.488], [0.534, 7.829, 25.075], [5.665, 6.277, 21.26], [3.902, 9.776, 17.816], [0.538, 0.829, 25.076], [8.45, 9.582, 23.973], [9.471, 1.997, 18.107], [5.211, 4.409, 19.726], [9.562, 0.83, 23.688], [4.15, 2.585, 20.029], [7.032, 7.829, 23.488], [5.536, 5.267, 15.729], [1.833, 9.581, 25.446], [0.349, 6.132, 21.564], [7.083, 6.084, 25.448], [3.152, 5.825, 18.082], [2.972, 9.582, 21.829], [6.674, 4.45, 21.302], [2.955, 2.617, 21.81], [5.635, 2.66, 21.505], [1.693, 7.746, 21.357], [1.469, 4.363, 21.42], [3.198, 6.085, 23.974], [5.784, 0.832, 25.076], [4.641, 9.582, 25.5], [7.08, 2.581, 25.445], [4.198, 9.712, 20.159], [9.499, 9.5, 20.232], [9.892, 6.08, 25.498], [1.782, 4.332, 23.49], [5.403, 0.898, 19.711], [8.448, 2.579, 23.974], [8.449, 6.08, 23.973], [4.639, 2.585, 25.501], [8.23, 9.514, 21.871], [0.379, 2.53, 21.636], [3.064, 7.912, 19.801], [9.559, 4.328, 23.689], [8.145, 2.62, 21.823], [3.199, 2.584, 23.973], [7.032, 0.831, 23.489], [0.484, 9.578, 21.583], [5.784, 4.333, 25.077], [9.393, 2.636, 20.194], [7.029, 4.334, 23.49], [8.173, 6.088, 21.748], [1.782, 0.834, 23.488], [9.56, 7.831, 23.686], [6.835, 7.946, 21.334], [0.278, 7.818, 19.758], [2.842, 6.018, 21.796], [6.742, 0.913, 21.377], [8.237, 7.884, 19.811], [4.31, 7.834, 23.687], [9.892, 9.58, 25.5], [1.563, 0.856, 21.397], [10.486, 4.318, 19.938], [4.661, 6.437, 19.386], [5.654, 9.681, 21.655], [6.542, 4.84, 10.648], [0.154, 9.098, 11.971], [6.909, 9.725, 17.515], [5.819, 6.54, 17.72], [2.442, 3.926, 19.687], [4.1, 3.003, 15.218], [5.728, 7.711, 15.648], [5.648, 6.427, 16.354], [6.903, 3.317, 12.346], [7.186, 3.866, 17.27], [9.965, 0.802, 18.463], [3.342, 3.51, 12.906], [1.44, 4.233, 16.998], [7.203, 1.338, 15.439], [1.195, 9.785, 12.552], [8.151, 0.708, 19.986], [0.171, 0.857, 19.732], [10.169, 1.717, 14.677], [6.74, 2.493, 13.357], [2.626, 0.626, 16.112], [3.302, 0.044, 16.991], [1.816, 6.457, 13.196], [1.423, 7.863, 17.532], [9.749, 10.01, 18.075], [5.605, 8.277, 19.626], [3.758, 3.098, 17.851], [8.01, 4.316, 19.775]]}, "structure_after_r2SCAN": {"cell_angstrom": [10.5, 10.5, 31.0], "elements": "Si Si O O O O Si Si O Si Si Si O O Si O O O O O Si Si Si O Si Si O O Si Si O Si O O O O O Si Si O O O O O O O O O O O Si O Si O O O Si O O O Si O O O O O O O O Si Si O O O O O O O O Hf Hf O Hf Hf O O Hf O O Hf Hf O O O Hf O O O O O O O Hf O O Hf Hf Hf Hf O O Hf Hf O O O Hf Hf O O O O O O Hf O O Hf Hf O O O O Hf O O Hf O O O Hf O Hf O Ba B Ba O O Ba O B O Ba B O O B O O O Ba B O B O Ba O O O O", "tags": "010100010111011111010101011000001110111100011011101101011010000110011010122222112222222112211212121211111112222112212221112122121212211111221111111111111111111111111111111", "positions_angstrom": [[0.085, 1.847, 6.57], [1.434, 8.65, 9.634], [5.733, 1.923, 9.233], [1.583, 4.068, 10.75], [9.48, 2.924, 5.939], [9.494, 8.159, 6.51], [8.336, 3.964, 6.566], [2.664, 9.847, 11.681], [6.788, 7.422, 6.28], [3.072, 4.206, 11.337], [0.363, 5.982, 13.387], [5.348, 0.328, 12.476], [6.843, 3.628, 5.991], [4.669, 6.95, 13.244], [6.861, 0.821, 9.75], [3.652, 5.776, 11.151], [9.433, 4.234, 15.792], [3.278, 8.353, 11.724], [8.656, 5.58, 6.461], [7.292, 7.686, 13.434], [0.212, 9.227, 6.861], [0.292, 3.449, 11.559], [4.4, 2.756, 8.838], [0.117, 4.483, 12.848], [8.275, 7.118, 6.942], [6.999, 8.285, 9.489], [2.325, 9.935, 10.091], [4.267, 8.167, 5.499], [3.259, 9.254, 6.249], [3.869, 7.798, 8.617], [1.657, 8.867, 6.138], [5.261, 3.991, 6.252], [10.084, 6.291, 17.507], [5.468, 9.507, 13.396], [9.414, 9.248, 12.435], [4.216, 2.88, 5.627], [6.349, 0.273, 11.193], [10.507, 5.24, 16.343], [2.708, 4.536, 17.782], [3.985, 3.44, 10.196], [1.594, 2.156, 6.021], [10.28, 0.24, 6.374], [2.362, 7.375, 9.045], [5.356, 7.916, 9.54], [3.765, 0.432, 12.078], [8.092, 7.309, 8.562], [8.302, 1.535, 9.571], [6.283, 1.693, 16.103], [9.582, 6.747, 12.681], [3.715, 9.208, 7.819], [8.487, 7.897, 12.379], [7.076, 9.839, 8.999], [5.203, 6.975, 6.178], [0.432, 6.198, 14.992], [8.313, 3.641, 8.146], [7.567, 2.586, 14.284], [5.756, 7.984, 13.898], [0.012, 2.103, 8.172], [7.646, 7.848, 10.936], [4.516, 6.73, 7.618], [3.172, 1.799, 6.298], [5.078, 5.465, 5.552], [3.427, 1.845, 7.909], [0.439, 8.32, 10.868], [9.683, 3.669, 10.302], [3.462, 0.288, 5.742], [4.916, 3.97, 7.864], [5.711, 1.675, 13.242], [0.267, 2.002, 12.124], [9.313, 2.744, 9.04], [3.326, 6.859, 12.334], [0.502, 9.185, 8.48], [8.132, 0.454, 15.164], [4.405, 4.644, 23.319], [1.928, 2.889, 25.077], [4.737, 6.394, 25.131], [9.987, 2.887, 25.132], [1.928, 6.392, 25.078], [2.961, 1.137, 19.524], [9.56, 6.402, 19.7], [3.294, 9.891, 23.604], [7.177, 9.893, 25.076], [5.882, 8.14, 24.706], [0.631, 4.636, 24.707], [4.405, 1.142, 23.32], [1.877, 8.142, 23.118], [0.63, 8.138, 24.706], [5.755, 6.563, 20.95], [3.969, 10.048, 17.463], [0.633, 1.137, 24.707], [8.545, 9.89, 23.604], [9.628, 2.266, 17.694], [5.254, 4.678, 19.45], [9.657, 1.139, 23.319], [4.238, 2.859, 19.712], [7.127, 8.138, 23.119], [5.588, 5.444, 15.456], [1.928, 9.889, 25.077], [0.437, 6.436, 21.229], [7.179, 6.393, 25.078], [3.16, 6.093, 17.784], [3.052, 9.888, 21.466], [6.754, 4.723, 20.966], [3.043, 2.902, 21.458], [5.729, 2.923, 21.174], [1.755, 8.058, 21.005], [1.542, 4.67, 21.069], [3.294, 6.394, 23.604], [5.88, 1.14, 24.706], [4.736, 9.89, 25.131], [7.175, 2.889, 25.076], [4.277, 10.007, 19.816], [9.592, 9.804, 19.885], [9.988, 6.388, 25.129], [1.877, 4.641, 23.121], [5.494, 1.18, 19.355], [8.544, 2.887, 23.605], [8.544, 6.388, 23.604], [4.734, 2.894, 25.132], [8.309, 9.834, 21.493], [0.459, 2.831, 21.274], [3.098, 8.238, 19.437], [9.655, 4.636, 23.32], [8.241, 2.909, 21.444], [3.294, 2.893, 23.604], [7.127, 1.14, 23.12], [0.558, 9.895, 21.24], [5.879, 4.642, 24.708], [9.497, 2.94, 19.836], [7.125, 4.642, 23.121], [8.256, 6.398, 21.381], [1.877, 1.143, 23.119], [9.656, 8.139, 23.317], [6.914, 8.237, 20.977], [0.341, 8.124, 19.434], [2.956, 6.319, 21.361], [6.848, 1.194, 21.01], [8.302, 8.209, 19.433], [4.406, 8.142, 23.318], [9.987, 9.888, 25.131], [1.653, 1.164, 21.042], [10.564, 4.631, 19.588], [4.645, 6.701, 19.168], [5.74, 9.97, 21.291], [6.535, 4.975, 10.569], [0.194, 9.173, 11.951], [6.998, 9.877, 17.284], [5.855, 6.636, 17.513], [2.504, 4.158, 19.358], [4.215, 3.157, 15.017], [5.664, 7.872, 15.501], [5.659, 6.563, 16.165], [7.006, 3.305, 12.059], [7.181, 4.073, 17.051], [10.109, 1.082, 18.102], [3.299, 3.775, 12.808], [1.44, 4.448, 16.733], [7.28, 1.477, 15.218], [1.248, 9.85, 12.515], [8.241, 1.008, 19.58], [0.268, 1.159, 19.38], [10.266, 1.978, 14.738], [6.831, 2.566, 13.137], [2.607, 0.917, 15.85], [3.326, 0.328, 16.694], [1.844, 6.568, 12.925], [1.486, 8.194, 17.219], [9.921, 10.289, 17.703], [5.639, 8.522, 19.287], [3.833, 3.394, 17.516], [8.088, 4.6, 19.43]]}, "run_times": ["melt and quench of 2 cells with the learned potential PET-MAD, 64 runs (171 atoms): 2,115 to 7,243 s each on 4 vCPUs (AMD EPYC, Intel Xeon).", "r²SCAN relaxation, 126 runs (171 atoms): 145 to 894 s each on 16 vCPUs (AMD EPYC, Intel Xeon).", "HSE06 single point, 4 runs (171 atoms): 556 to 896 s each on 16 vCPUs (AMD EPYC, Intel Xeon)."]}